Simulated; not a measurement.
{"formula": "Sc2MgRh4In", "space_group": "R-3m", "property": "optical response and colour of a metal", "method": {"name": "r²SCAN", "program": "dft", "known_error": "In our tests on 21 metals, its reflectance near 633 nm missed the measured one by 4 percentage points in the median, but by 19 to 28 in copper, TiN and AuAl₂, and in an earlier test by 38 in VN."}, "notes": ["The spectrum is that of independent particles, without local fields or spin–orbit coupling. The free electrons' damping isn't calculated, but taken as 0.1 eV. The transitions between bands are smeared by 0.1 eV, and their lifetimes, which would smooth peaks and dips, are left out.", "A reflectance is a flat surface's at normal incidence, and the colour is that of its mirror reflection in daylight. They and ε are means over polarisations. The film is free-standing and has that mean ε, and the sunlight is AM1.5G. The sphere is far smaller than the wavelength, and a value for a range is a mean over photon energy. The dip is the lowest clear local minimum from 390 to 750 nm, and its place is only rough.", "The lowest plasmon is taken as the first energy at which ε₁ rises through zero with an ε₂ under 2, or under 5 if that zero is sharp. The strongest peak of energy loss can lie far higher. Over 8 eV ε₁ often grazes zero, so the plasmon can be many eV wide, and another zero could have counted. Its energy hasn't been tested against measurement."], "values": {"unscreened_plasma_energy_of_free_electrons_eV": 4.41, "polarisation_of_plasmon_and_onset": "none, as they are those of the mean ε", "lowest_plasmon_eV": 12.27, "interband_onset_eV": null, "reflectance_percent": {"450 nm": 43, "550 nm": 48, "633 nm": 55, "650 nm": 58}, "permittivity_at_633_nm": {"ε1": -4.7, "ε2": 12}, "dip_in_reflectance": {"wavelength_nm": 390, "reflectance_percent": 35}, "interband_ε2": {"0.5 eV": 64, "0.75 eV": 39, "1 eV": 43, "1.25 eV": 38, "1.5 eV": 23, "2 eV": 11, "3 eV": 8.6, "5 eV": 10}, "plasmonic_quality_−ε1/ε2_at_633_nm": 0.39, "colour_CIELAB": {"L*": 75, "a*": 0, "b*": 5, "C*": 5}, "sunlight_absorbed_by_an_opaque_piece_percent": 42, "daylight_through_a_10_nm_film_percent": 33, "width_of_hyperbolic_range_eV": 0.0, "absorption_of_a_small_sphere_in_water_um2_per_um3": {"400 to 700 nm": 20, "700 to 1350 nm": 5.0}, "mean_interband_ε2_from_800_to_2500_nm": 41}, "structure": {"cell": {"a": 4.492, "c": 21.976}, "sites": [["Sc", "6c", 0, 0, 0.2507], ["Mg", "3a", 0, 0, 0], ["Rh", "6c", 0, 0, 0.124], ["Rh", "6c", 0, 0, 0.3741], ["In", "3b", 0, 0, 0.5]], "relaxed_in": "r²SCAN", "starting_structure": "a calculated one from the Alexandria database"}, "ground_state": {"method": "r²SCAN", "program": "dft", "energy_above_hull_meV_per_atom": 0, "magnetic_order": "none"}, "notes_on_the_results": {"notes": ["The mean ε₁ first rises through zero at 2.10 eV, but with an ε₂ of 12 that is too damped to count as a plasmon. The lowest zero that is sharp, or has little loss, is the plasmon at 12.27 eV.", "Up to 8 eV, the mean ε₂ of the transitions between bands has local peaks of 68 at 0.6 eV and 17 at 3.9 eV. It is already over 1 at 0.3 eV, the lowest energy that is looked at, so no onset is given. A clear window, in which it stays under 1 just above the plasmon, is looked for only where the plasmon lies under 5 eV.", "Between 0.5 and 5 eV, a small sphere of it in water absorbs with its most prominent peak at 2.87 eV, where its cross-section for each volume is 28 μm² per μm³ and ε is 0.78 + 8.8i for the polarisation that absorbs most. By 5 eV that cross-section has risen further, to 50. The sphere's plasmon needs ε₁ near −3.5 and a small ε₂.", "From 2.24 eV to 2.33 eV, ε₁ is negative for one polarisation and positive for another. But to count as hyperbolic it has to be larger in size than ε₂ in both, and no such range is 0.05 eV wide. Within that stretch it comes nearest at 2.28 eV, where ε is −0.37 + 14i across c and 0.44 + 14i along c."]}, "run_times": {"this_property": ["r²SCAN single point with independent-particle optics (8 atoms, 500 k-points, 126 bands, k·p interpolation between the k-points): 86 s on 4 vCPUs (AMD EPYC)."]}}